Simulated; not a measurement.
{"material": "amorphous SiO₂/largely crystalline HfO₂ with an oxide layer of 75% La and 25% Sm", "family": "dipole layers between amorphous silica and largely crystalline hafnia", "design": {"dopant": "La", "codopant": "Sm", "share": 25}, "added_cations_1e14_per_cm2": {"La": 5.44, "Sm": 1.81}, "method": "Learned potentials made this structure. NEP89 quenched the two films, and PET-MAD relaxed them, and then, with every mass set to 25 u, melted the middle of the stack at 5000 K, held it at 3200 K for 4.5 ps, cooled it to 1400 K in 9 ps and then to 100 K, and relaxed it. r²SCAN in our DFT code at 500 eV (PAW, Γ point, dipole correction) then relaxed it for up to 12 steps, towards 0.12 eV/Å. Atoms tagged 0 stayed where the potentials put them, and those tagged 2 moved as one body. The undoped stacks' and crystalline oxides' values were calculated beforehand in our DFT code, with the same PAW files. A threshold shift is the vacuum step of a blank, which is the same stack with a layer of HfO₂, less this stack's. The learned potential is poor for open 4f shells, so it melted Y in place of Sm, and only the DFT relaxation tells the two apart. There Sm is trivalent, with its 4f electrons held in the core, so their levels are left out of the gap.", "check_against_measurements": "This method missed its check: for six elements, differences between mean shifts were 0.32 V off, where 0.25 was allowed and predicting no change gives 0.44. That supports a large change's direction, and not its size. The other quantities are unchecked. No measured shift was compared for Sm.", "limits": "There is no silicon channel, gate metal or fixed charge, and the layer was put at the interface by hand. The potentials have no explicit long-range electrostatics. PET-MAD's energies favour large dipoles more than r²SCAN's do, so it probably exaggerates differences between layers. The slab's free faces can set its gap. The melt's height is fixed by an assumed volume for each oxide, which the added thickness mostly repeats.", "note": "This is one small glass. Its step scatters from glass to glass by 0.6 to 1.2 V, depending on the layer, so only the mean of many is a prediction. A state's shares are as our DFT code divides it among the atoms, and another division would give other shares.", "caution": "Some of these results are doubtful; see the notes after them.", "zero_of_the_shifts": "The blank only adds HfO₂ to HfO₂, which should shift nothing, yet its vacuum step lies 0.26 ± 0.05 V from that of the stack with no layer, for an unknown cause. So the zero of these shifts is unsure by about that much, and those from the blank were mostly more negative than the measured ones.", "threshold_shift_of_all_cells_V": {"mean": -0.629, "standard_error": 0.072, "cells": 127, "mean_from_the_stack_with_no_layer": -0.373}, "r2SCAN": {"vacuum_step_hafnia_less_silica_eV": -0.205, "slab_gap_eV": 4.155, "highest_filled_state_shares": {"O": 0.78, "Si": 0.0, "Hf": 0.01, "La": 0.2, "Sm": 0.01}, "lowest_empty_state_shares": {"O": 0.71, "Si": 0.22, "Hf": 0.02, "La": 0.04, "Sm": 0.0}, "threshold_shift_V": -1.146, "largest_force_left_eV_per_angstrom": 0.273, "dopants": {"La": {"effective_coordination_number": 4.62, "oxygen_bond_angstrom": 2.36, "share_of_its_oxygens_on_Si": 0.2, "share_of_its_oxygens_on_Hf": 0.72}, "Sm": {"effective_coordination_number": 6.4, "oxygen_bond_angstrom": 2.333, "share_of_its_oxygens_on_Si": 0.29, "share_of_its_oxygens_on_Hf": 0.71}}, "Si_O_Si_bridges": 46, "oxygens_on_one_Si": 4, "O_O_bonds": 0}, "structure_from_the_learned_potentials": {"cell_angstrom": [10.5, 10.5, 29.0], "elements": "O O O O Si O O Si O Si O Si O O O O O Si Si O O Si Si Si O Si O O O Si O O O Si Si O O O Si O Si O O Si O Si O O Si O O O O O Si O O O O O O Si O Si Si O O O Si O O Si O O Hf O O O O O Hf O Hf Hf O O O Hf Hf O Hf Hf O O Hf Hf O O O O O O O O O Hf O O Hf Hf O O O O O O O Hf O O O Hf Hf Hf O Hf Hf O O O Hf O O O Hf O O O Hf O Hf O Hf O La Sm O La O La La O O O Sm O La O O O O O La O", "tags": "11101010110011101010101001111111010100000111000000000001100111001111000111221212221211212222211111112212122121221211212111211122221221122111212211111111111111111111", "positions_angstrom": [[2.848, 5.85, 11.426], [7.653, 8.135, 9.653], [9.174, 2.004, 12.531], [5.884, 2.443, 5.397], [1.452, 1.207, 11.525], [0.564, 1.267, 5.312], [6.866, 2.825, 11.718], [8.22, 1.629, 8.197], [9.009, 6.028, 9.159], [4.019, 5.512, 10.299], [4.979, 0.571, 7.162], [3.121, 4.092, 7.58], [6.58, 8.395, 12.252], [0.478, 9.258, 9.711], [1.268, 7.993, 11.875], [8.508, 2.124, 5.157], [9.181, 8.724, 11.666], [9.2, 8.319, 5.774], [1.563, 8.38, 8.873], [8.0, 7.351, 5.168], [5.376, 0.584, 9.885], [5.835, 0.018, 8.415], [7.752, 8.002, 11.278], [1.862, 1.843, 8.674], [3.276, 1.653, 5.528], [4.391, 7.999, 8.827], [8.397, 1.82, 9.793], [3.342, 4.906, 8.976], [0.139, 5.685, 11.413], [1.444, 6.576, 11.08], [9.031, 3.99, 10.945], [1.409, 6.876, 9.493], [7.012, 6.582, 7.445], [9.146, 5.549, 10.691], [3.934, 6.487, 6.067], [3.078, 8.867, 9.222], [9.583, 1.3, 7.394], [5.411, 6.386, 5.372], [4.66, 1.943, 6.347], [0.157, 7.94, 5.125], [6.974, 6.236, 5.844], [0.478, 0.019, 12.072], [3.315, 2.015, 9.386], [8.365, 2.534, 11.261], [1.915, 0.639, 7.583], [9.534, 1.0, 5.79], [1.792, 3.168, 7.712], [2.84, 7.321, 5.208], [8.152, 7.243, 8.405], [7.395, 0.229, 8.009], [2.162, 9.77, 5.322], [4.149, 7.168, 7.508], [7.429, 4.682, 5.526], [3.195, 5.057, 6.292], [1.643, 8.293, 5.705], [4.435, 2.212, 11.806], [4.712, 6.963, 10.028], [9.048, 9.944, 5.523], [7.467, 2.858, 7.439], [8.101, 6.403, 11.583], [5.142, 4.596, 10.95], [4.062, 1.244, 10.578], [4.41, 3.12, 7.436], [1.981, 0.748, 5.937], [5.453, 3.46, 12.082], [0.916, 1.671, 9.996], [5.608, 8.948, 8.487], [1.562, 2.405, 12.58], [7.337, 3.072, 5.831], [9.196, 7.953, 7.377], [1.437, 8.235, 7.302], [0.193, 9.138, 11.324], [4.258, 5.701, 19.286], [5.434, 0.613, 18.377], [2.265, 0.463, 23.447], [0.512, 6.862, 23.871], [5.664, 3.444, 18.051], [2.268, 9.71, 21.863], [7.48, 0.39, 19.89], [5.766, 9.717, 21.859], [9.264, 0.464, 23.445], [5.765, 7.19, 22.06], [0.508, 7.533, 18.12], [5.765, 0.467, 23.444], [1.888, 6.036, 18.08], [0.571, 8.408, 20.131], [5.765, 1.94, 22.054], [7.836, 7.199, 18.454], [7.516, 8.304, 22.343], [7.516, 4.422, 23.816], [5.765, 5.717, 23.448], [0.516, 3.05, 22.345], [4.016, 4.421, 23.82], [0.546, 3.701, 20.069], [5.714, 4.461, 19.792], [2.15, 9.784, 19.779], [3.613, 10.014, 14.3], [0.874, 0.266, 15.694], [3.368, 1.376, 16.369], [8.743, 4.99, 14.248], [0.515, 4.42, 23.816], [9.266, 7.185, 22.05], [9.697, 6.227, 19.0], [7.518, 6.864, 23.87], [9.232, 8.614, 18.078], [7.516, 3.054, 22.342], [2.265, 7.183, 22.057], [7.514, 3.207, 20.209], [4.014, 8.302, 22.347], [9.15, 4.497, 19.771], [7.515, 9.672, 23.818], [0.514, 9.669, 23.814], [6.07, 8.173, 18.122], [2.265, 1.933, 22.056], [2.464, 3.436, 18.05], [4.002, 8.888, 20.184], [4.013, 6.862, 23.875], [9.225, 9.978, 19.632], [9.266, 1.936, 22.056], [7.532, 5.989, 16.755], [4.004, 3.24, 20.196], [2.464, 4.663, 19.55], [4.014, 3.053, 22.345], [1.856, 6.005, 15.778], [8.386, 9.308, 14.874], [8.594, 4.096, 16.051], [2.265, 5.713, 23.449], [5.764, 4.468, 21.861], [4.014, 1.613, 23.871], [4.016, 9.671, 23.82], [4.055, 2.101, 18.128], [7.514, 1.614, 23.869], [9.263, 9.713, 21.86], [0.103, 6.861, 16.255], [5.873, 9.566, 19.632], [9.266, 4.462, 21.859], [0.515, 1.611, 23.874], [9.107, 3.553, 18.012], [2.579, 9.984, 15.98], [7.598, 8.401, 20.207], [9.265, 5.716, 23.442], [10.281, 3.13, 15.461], [0.516, 8.299, 22.342], [2.267, 4.462, 21.864], [4.967, 6.385, 16.829], [7.379, 1.881, 18.249], [3.531, 4.825, 15.958], [7.915, 7.257, 14.504], [9.169, 0.717, 17.871], [9.189, 0.757, 14.918], [4.297, 8.199, 13.393], [0.418, 0.506, 19.85], [2.873, 0.362, 11.265], [7.605, 2.443, 15.958], [10.38, 3.879, 13.316], [1.6, 4.951, 14.118], [0.599, 1.932, 17.94], [1.953, 9.054, 17.838], [5.128, 3.941, 13.552], [5.646, 7.292, 14.854], [2.765, 0.975, 19.062], [7.305, 5.684, 19.654], [3.231, 3.083, 14.469], [2.89, 7.668, 15.506]]}, "structure_after_r2SCAN": {"cell_angstrom": [10.5, 10.5, 29.0], "elements": "O O O O Si O O Si O Si O Si O O O O O Si Si O O Si Si Si O Si O O O Si O O O Si Si O O O Si O Si O O Si O Si O O Si O O O O O Si O O O O O O Si O Si Si O O O Si O O Si O O Hf O O O O O Hf O Hf Hf O O O Hf Hf O Hf Hf O O Hf Hf O O O O O O O O O Hf O O Hf Hf O O O O O O O Hf O O O Hf Hf Hf O Hf Hf O O O Hf O O O Hf O O O Hf O Hf O Hf O La Sm O La O La La O O O Sm O La O O O O O La O", "tags": "11101010110011101010101001111111010100000111000000000001100111001111000111221212221211212222211111112212122121221211212111211122221221122111212211111111111111111111", "positions_angstrom": [[2.874, 5.827, 11.382], [7.651, 8.151, 9.616], [9.23, 1.922, 12.407], [5.884, 2.443, 5.397], [1.477, 1.108, 11.47], [0.564, 1.267, 5.312], [6.851, 2.71, 11.654], [8.22, 1.629, 8.197], [8.991, 6.013, 9.131], [4.053, 5.497, 10.272], [4.979, 0.571, 7.162], [3.121, 4.092, 7.58], [6.49, 8.475, 12.095], [0.487, 9.228, 9.696], [1.24, 7.926, 11.854], [8.508, 2.124, 5.157], [9.163, 8.733, 11.603], [9.2, 8.319, 5.774], [1.58, 8.357, 8.873], [8.0, 7.351, 5.168], [5.388, 0.612, 9.866], [5.835, 0.018, 8.415], [7.722, 8.034, 11.246], [1.862, 1.843, 8.674], [3.276, 1.653, 5.528], [4.404, 7.992, 8.829], [8.431, 1.812, 9.761], [3.348, 4.904, 8.961], [0.134, 5.644, 11.319], [1.456, 6.532, 11.045], [8.939, 4.001, 10.926], [1.438, 6.845, 9.459], [7.012, 6.582, 7.445], [9.106, 5.553, 10.668], [3.934, 6.487, 6.067], [3.09, 8.851, 9.226], [9.583, 1.3, 7.394], [5.411, 6.386, 5.372], [4.66, 1.943, 6.347], [0.157, 7.94, 5.125], [6.974, 6.236, 5.844], [0.521, -0.059, 12.069], [3.31, 2.038, 9.387], [8.361, 2.503, 11.221], [1.915, 0.639, 7.583], [9.534, 1.0, 5.79], [1.792, 3.168, 7.712], [2.84, 7.321, 5.208], [8.152, 7.243, 8.405], [7.395, 0.229, 8.009], [2.162, 9.77, 5.322], [4.149, 7.168, 7.508], [7.429, 4.682, 5.526], [3.195, 5.057, 6.292], [1.643, 8.293, 5.705], [4.421, 2.228, 11.792], [4.748, 6.942, 10.006], [9.048, 9.944, 5.523], [7.467, 2.858, 7.439], [8.09, 6.436, 11.56], [5.192, 4.561, 10.868], [4.071, 1.25, 10.561], [4.41, 3.12, 7.436], [1.981, 0.748, 5.937], [5.499, 3.452, 12.03], [0.907, 1.617, 9.971], [5.604, 8.952, 8.476], [1.623, 2.289, 12.515], [7.337, 3.072, 5.831], [9.196, 7.953, 7.377], [1.437, 8.235, 7.302], [0.185, 9.08, 11.304], [4.244, 5.415, 19.118], [5.412, 0.386, 18.271], [2.3, 0.175, 23.184], [0.547, 6.574, 23.609], [5.702, 3.254, 17.75], [2.303, 9.422, 21.6], [7.558, 0.082, 19.639], [5.801, 9.429, 21.597], [9.299, 0.176, 23.182], [5.8, 6.902, 21.798], [0.48, 7.225, 17.847], [5.8, 0.179, 23.181], [1.804, 5.693, 17.91], [0.602, 8.153, 19.852], [5.8, 1.652, 21.791], [7.837, 6.932, 18.292], [7.551, 8.016, 22.08], [7.551, 4.134, 23.554], [5.8, 5.429, 23.186], [0.552, 2.762, 22.082], [4.051, 4.133, 23.557], [0.552, 3.416, 19.833], [5.728, 4.185, 19.547], [2.16, 9.491, 19.462], [3.514, 9.735, 14.272], [1.113, 0.381, 15.7], [3.834, 1.326, 15.974], [8.713, 4.848, 14.054], [0.55, 4.132, 23.554], [9.301, 6.897, 21.788], [9.681, 5.972, 18.814], [7.553, 6.576, 23.608], [9.223, 8.326, 17.81], [7.551, 2.766, 22.08], [2.3, 6.895, 21.794], [7.526, 2.924, 19.952], [4.049, 8.014, 22.084], [9.149, 4.235, 19.544], [7.55, 9.384, 23.556], [0.549, 9.381, 23.551], [6.09, 7.918, 17.899], [2.3, 1.645, 21.793], [2.498, 3.131, 17.882], [4.017, 8.664, 19.916], [4.048, 6.574, 23.612], [9.314, 9.708, 19.369], [9.301, 1.648, 21.793], [7.604, 5.729, 16.587], [4.059, 2.884, 19.934], [2.466, 4.401, 19.349], [4.05, 2.765, 22.082], [1.928, 5.71, 15.587], [8.743, 9.194, 14.515], [8.646, 3.918, 15.837], [2.3, 5.425, 23.186], [5.8, 4.18, 21.599], [4.049, 1.325, 23.608], [4.051, 9.383, 23.558], [4.119, 1.919, 17.864], [7.549, 1.326, 23.606], [9.298, 9.425, 21.598], [0.104, 6.584, 15.976], [5.909, 9.294, 19.411], [9.301, 4.174, 21.596], [0.55, 1.323, 23.612], [9.103, 3.321, 17.781], [2.745, 9.999, 16.073], [7.639, 8.125, 19.978], [9.3, 5.428, 23.18], [10.431, 3.136, 15.322], [0.551, 8.011, 22.08], [2.302, 4.174, 21.601], [5.023, 6.11, 16.56], [7.413, 1.593, 17.955], [3.499, 4.485, 15.86], [8.167, 7.121, 14.548], [9.264, 0.409, 17.637], [9.432, 0.651, 14.663], [4.393, 7.998, 13.346], [0.53, 0.259, 19.637], [2.907, 0.309, 11.192], [7.771, 2.212, 15.635], [10.472, 3.863, 13.123], [1.773, 4.932, 13.804], [0.585, 1.781, 17.738], [1.957, 8.624, 17.573], [5.223, 3.988, 13.478], [5.871, 7.148, 14.719], [2.722, 0.423, 18.134], [7.303, 5.405, 19.461], [3.342, 2.853, 14.259], [3.134, 7.221, 15.406]]}, "notes_on_the_results": {"known_limit": "Where our DFT code holds a lanthanide's 4f shell in the core, it uses pslibrary's PAW files with an added f projector. That projector was set by agreement with VASP, so a repeat in VASP isn't wholly independent. "}, "run_times": ["melt and quench of 2 cells with the learned potential PET-MAD, 64 runs (164 atoms): 2,258 to 6,462 s each on 4 vCPUs (AMD EPYC, Intel Xeon).", "r²SCAN relaxation in our DFT code, 128 runs (164 atoms): 135 to 974 s each on 16 vCPUs (AMD EPYC, Intel Xeon).", "HSE06 single point in our DFT code, 4 runs (164 atoms): 419 to 680 s each on 16 vCPUs (AMD EPYC, Intel Xeon)."]}